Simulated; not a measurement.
{"formula": "Ca3GaN3", "space_group": "Cmcm", "property": "lattice thermal conductivity", "of": {"temperature_K": 300}, "method": {"name": "the phonons' Boltzmann equation with three-phonon, four-phonon and isotope scattering, and wave-like tunnelling between branches, on forces from r²SCAN", "program": "The DFT code, phono3py 4.13 and FourPhonon 1.3, with our own scripts for the force constants", "known_error": "In our test of r²SCAN near 300 K on 44 crystals that are bonded in three dimensions, it lay typically 13% above single crystals' measured values and 50% above polycrystals', and one in ten was off by a factor of 2."}, "notes": ["The crystal is taken as perfectly ordered, and any mixing of its elements on one kind of site, as in a solid solution, would usually lower the conductivity, and greatly if their masses differ widely.", "The conductivity is a mean over directions, for the perfect lattice as it is at 0 K, whether or not that survives to this temperature.", "The force constants were fitted to the forces in 100 randomly displaced supercells, with Born charges found by perturbation theory with r²SCAN.", "The strongest bonds set the cubic forces' share, which says little of a loosely held atom.", "The carriers' medians are weighted by the heat that each mode carries, and that of the free path needn't be the product of the other two. These medians follow whichever modes still carry the heat, so more scattering can raise them.", "Branches are counted from the lowest at each wavevector.", "The phonons' mesh has 550 wavevectors, and a listed mode's share of the heat is that of all its equivalent wavevectors together. The modes nearest Γ also stand for the longer waves that the mesh misses, so their shares, and those of the lowest frequencies, depend on the mesh.", "Tunnelling between branches is in the conductivity, and is left out of the shares of the heat and of the medians.", "An element's sites are numbered in the order in which the structure lists them.", "Wavevectors q are in the reciprocal axes of the conventional cell. After ≡ comes the shortest equivalent one."], "caution": "The crystal's structure or ground state is in some doubt; see the notes after the results.", "values": {"conductivity_W_per_m_K": 5.4, "conductivity_by_axis_W_per_m_K": {"a": 5.1, "b": 5.1, "c": 6.2}, "isotopically_pure_conductivity_W_per_m_K": 5.5, "conductivity_in_100_nm_grains_W_per_m_K": 3.8, "conductivity_by_axis_within_one_100_nm_grain_W_per_m_K": {"a": 3.6, "b": 3.5, "c": 4.2}, "frequency_below_which_heat_is_carried_in_100_nm_grains_cm-1": {"50%": 99, "90%": 302}, "percent_of_heat_by_the_lowest_three_branches_in_100_nm_grains": 56, "lattice_thermal_diffusivity_mm2_per_s": 2.5, "isochoric_heat_capacity_MJ_per_m3_K": 2.15, "heat_carriers": {"median_free_path_nm": 26, "median_speed_km_per_s": 3.3, "median_lifetime_ps": 7.0, "percent_of_heat_capacity_that_carries_half_the_heat": 0.93}, "frequency_below_which_heat_is_carried_cm-1": {"50%": 70, "90%": 241}, "percent_of_heat_by_frequency_cm-1": {"0 to 50": 33, "50 to 100": 32, "100 to 150": 14, "150 to 200": 6, "200 to 250": 5, "250 to 300": 2, "300 to 350": 2, "over 350": 5}, "percent_of_heat_by_branch": {"1": 29, "2": 25, "3": 15, "4": 5, "5": 3, "6": 1, "7 to 42": 22}, "modes_that_carry_the_most_heat": [{"branch": 1, "at": "q = (0, 0, 1/11)", "equivalent_wavevectors": 2, "frequency_cm-1": 19, "speed_km_per_s": 3.2, "lifetime_ps": 180, "percent_of_heat": 3.9}, {"branch": 2, "at": "q = (0, 1/5, 0)", "equivalent_wavevectors": 2, "frequency_cm-1": 24, "speed_km_per_s": 3.6, "lifetime_ps": 130, "percent_of_heat": 3.9}, {"branch": 2, "at": "q = (0, 0, 1/11)", "equivalent_wavevectors": 2, "frequency_cm-1": 22, "speed_km_per_s": 3.6, "lifetime_ps": 130, "percent_of_heat": 3.7}, {"branch": 1, "at": "q = (1/5, 0, 0)", "equivalent_wavevectors": 2, "frequency_cm-1": 25, "speed_km_per_s": 3.2, "lifetime_ps": 120, "percent_of_heat": 3.6}, {"branch": 1, "at": "q = (1/5, 1/5, 0)", "equivalent_wavevectors": 4, "frequency_cm-1": 35, "speed_km_per_s": 3.5, "lifetime_ps": 63, "percent_of_heat": 3.5}, {"branch": 3, "at": "q = (0, 1/5, 1/11)", "equivalent_wavevectors": 4, "frequency_cm-1": 58, "speed_km_per_s": 6.3, "lifetime_ps": 16, "percent_of_heat": 2.6}, {"branch": 3, "at": "q = (1/5, 1/5, 1/11)", "equivalent_wavevectors": 8, "frequency_cm-1": 74, "speed_km_per_s": 5.8, "lifetime_ps": 7.0, "percent_of_heat": 1.8}, {"branch": 3, "at": "q = (1/5, 0, 1/11)", "equivalent_wavevectors": 4, "frequency_cm-1": 63, "speed_km_per_s": 6.2, "lifetime_ps": 10, "percent_of_heat": 1.8}], "heat_capacity_weighted_anharmonic_linewidth_percent_of_frequency": 2.1, "cubic_forces_at_classical_thermal_displacements_percent_of_harmonic": 16, "four_phonon_percent_of_heat_carrying_phonons_scattering": 7, "tunnelling_percent_of_conductivity": 7}, "structure": {"cell": {"a": 8.591, "b": 10.333, "c": 5}, "sites": [["Ca", "4c", 0, 0.1031, 0.25], ["Ca", "8g", 0.2305, 0.381, 0.25], ["Ga", "4c", 0, 0.6916, 0.25], ["N", "4c", 0, 0.8807, 0.25], ["N", "8g", 0.2047, 0.627, 0.25]], "relaxed_in": "r²SCAN", "starting_structure": "a calculated one from the Open Quantum Materials Database"}, "ground_state": {"method": "r²SCAN", "program": "dft", "energy_above_hull_meV_per_atom": 41, "magnetic_order": "none"}, "notes_on_the_results": {"notes": ["The conductivity would be 8% higher without four-phonon scattering, and 1% lower in the relaxation-time approximation.", "Our own correction for the longest sound waves, which phono3py's mesh samples poorly, gives 13% of the conductivity.", "The grains' walls are taken to scatter every phonon. The conductivity in grains includes 0.40 W/(m K) of tunnelling, which was calculated again with the walls' scattering added to the modes' widths. The values by axis within one grain include tunnelling.", "Tunnelling isn't calculated again for the mean values without four-phonon scattering and with one isotope of each element, but is held at 0.40 W/(m K).", "By the fitted force constants, the lowest optical mode at Γ is 94 cm⁻¹, with 87% of its kinetic energy on Ca (65% on Ca2 and 22% on Ca1); and the lowest mode of the waves that double the cell, at the zone-boundary point q = (1, 0, 0) ≡ (0, 1, 0), is 55 cm⁻¹, with 49% of its kinetic energy on Ca (46% on Ca2), 28% on Ga and 23% on N (21% on N2). A mode can be low because its atoms are heavy, so these shares needn't show which atom is held most loosely.", "A separate calculation of its harmonic spectrum, by frozen waves, found no imaginary mode at its own wavevectors.", "The remaining notes are on the crystal's structure and ground state.", "The crystal lies 41 meV per atom above another structure of this formula, one from the Materials Project in space group P6_3/m.", "At its size, the gap in r²SCAN is typically 20 to 40% too narrow, by our tests, and can be under half the real one."]}, "run_times": {"this_property": ["Drawing of randomly displaced supercells: 2 s on 4 vCPUs (AMD EPYC).", "r²SCAN single point, 92 runs: from 7 s (70 atoms, 4 k-points) to 26 s (70 atoms, 12 k-points) on 16 vCPUs, summing to 21 min.", "r²SCAN single point, 12 runs (42 atoms, 2×2×2 k-mesh): 22 to 24 s each on 4 vCPUs (AMD EPYC), summing to 4.7 min.", "r²SCAN DFPT permittivity and Born charges with their ground state (14 atoms, 90 k-points, 686-point k-mesh for the density and further k-points of its own for the field's response): 1.9 min on 16 vCPUs (Intel Xeon).", "phono3py and FourPhonon, phonon Boltzmann transport with three-phonon scattering and randomly sampled four-phonon processes, after a fit of force constants to given forces (14 atoms, 550 three-phonon q-points): 7.2 min on 16 vCPUs (AMD EPYC).", "Together these used 8.3 vCPU-hours."]}}